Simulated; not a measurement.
{"material": "amorphous SiO₂/largely crystalline HfO₂ with an oxide layer of 75% In and 25% V", "family": "dipole layers between amorphous silica and largely crystalline hafnia", "design": {"dopant": "In", "codopant": "V", "share": 25}, "added_cations_1e14_per_cm2": {"In": 5.44, "V": 1.81}, "method": "Learned potentials made this structure. NEP89 quenched the two films, and PET-MAD relaxed them, and then, with every mass set to 25 u, melted the middle of the stack at 5000 K, held it at 3200 K for 4.5 ps, cooled it to 1400 K in 9 ps and then to 100 K, and relaxed it. r²SCAN at 500 eV (PAW, Γ point, dipole correction) then relaxed it for up to 12 steps, towards 0.12 eV/Å. Atoms tagged 0 stayed where the potentials put them, and those tagged 2 moved as one body. The undoped stacks' and crystalline oxides' values were calculated beforehand in the DFT code, with the same PAW files. A threshold shift is the vacuum step of a blank, which is the same stack with a layer of HfO₂, less this stack's.", "check_against_measurements": "This method missed its check: for six elements, differences between mean shifts were 0.32 V off, where 0.25 was allowed and predicting no change gives 0.44. That supports a large change's direction, and not its size. The other quantities are unchecked. No measured shift was compared for In. No measured shift was compared for V.", "limits": "There is no silicon channel, gate metal or fixed charge, and the layer was put at the interface by hand. The potentials have no explicit long-range electrostatics. PET-MAD's energies favour large dipoles more than r²SCAN's do, so it probably exaggerates differences between layers. The slab's free faces can set its gap. The melt's height is fixed by an assumed volume for each oxide, which the added thickness mostly repeats.", "note": "This is one small glass. Its step scatters from glass to glass by 0.6 to 1.2 V, depending on the layer, so only the mean of many is a prediction. A state's shares are as the DFT code divides it among the atoms, and another division would give other shares.", "zero_of_the_shifts": "The blank only adds HfO₂ to HfO₂, which should shift nothing, yet its vacuum step lies 0.26 ± 0.05 V from that of the stack with no layer, for an unknown cause. So the zero of these shifts is unsure by about that much, and those from the blank were mostly more negative than the measured ones. This layer's mean shift is negative from the blank and positive from the stack with no layer, so the calculation doesn't show which way it moves a threshold.", "threshold_shift_of_all_cells_V": {"mean": -0.093, "standard_error": 0.066, "cells": 123, "mean_from_the_stack_with_no_layer": 0.174}, "r2SCAN": {"vacuum_step_hafnia_less_silica_eV": -0.984, "slab_gap_eV": 2.138, "highest_filled_state_shares": {"O": 0.95, "Si": 0.0, "Hf": 0.05, "In": 0.0, "V": 0.0}, "lowest_empty_state_shares": {"O": 0.28, "Si": 0.0, "Hf": 0.02, "In": 0.07, "V": 0.63}, "threshold_shift_V": -0.841, "largest_force_left_eV_per_angstrom": 0.088, "dopants": {"In": {"effective_coordination_number": 4.46, "oxygen_bond_angstrom": 2.097, "share_of_its_oxygens_on_Si": 0.22, "share_of_its_oxygens_on_Hf": 0.65}, "V": {"effective_coordination_number": 3.95, "oxygen_bond_angstrom": 1.709, "share_of_its_oxygens_on_Si": 0.0, "share_of_its_oxygens_on_Hf": 0.75}}, "Si_O_Si_bridges": 46, "oxygens_on_one_Si": 4, "O_O_bonds": 0}, "structure_from_the_learned_potentials": {"cell_angstrom": [10.5, 10.5, 29.0], "elements": "O Si O O O O O O Si Si O O O Si O O O Si O O Si O O O Si Si O Si Si Si Si O O O O O O Si Si O Si O Si O O O O O Si Si O O O Si O O O Si O O Si O Si O O Si Si O O O O O Hf O O O Hf O O O O O O O O O Hf O Hf O O O O O O O Hf O O O O O Hf O Hf O O O Hf O Hf Hf Hf O O O Hf O Hf Hf O O O Hf Hf O Hf O Hf O O Hf O O O Hf O Hf Hf Hf O Hf O O O O O O In O In In O V O O O O O In O O In V O In", "tags": "1100001100011111010100011011000110001000100101011100010010010101011010002121112222112222121221221112211112122222121211112112212221221111121221111111111111111111111111", "positions_angstrom": [[0.47, 4.325, 11.799], [0.731, 1.206, 9.107], [7.84, 9.416, 5.544], [8.157, 5.403, 7.333], [1.144, 0.239, 5.79], [3.814, 4.537, 5.531], [6.725, 8.859, 10.245], [6.814, 0.927, 9.566], [5.002, 1.686, 6.066], [2.759, 5.348, 6.494], [5.724, 2.92, 5.32], [4.759, 1.462, 12.014], [4.536, 10.256, 9.944], [4.284, 10.472, 11.541], [8.347, 4.452, 12.068], [6.386, 6.876, 11.977], [7.448, 3.324, 8.841], [9.597, 5.131, 11.331], [1.737, 1.59, 7.912], [5.005, 5.589, 15.297], [8.158, 5.497, 5.705], [0.932, 2.723, 5.592], [3.029, 6.828, 5.912], [9.313, 5.003, 9.714], [0.14, 8.035, 11.36], [9.995, 9.21, 8.596], [9.868, 8.511, 10.019], [1.239, 2.972, 11.38], [6.322, 9.556, 6.11], [4.019, 7.942, 6.528], [8.679, 4.283, 8.383], [5.299, 5.719, 9.879], [9.797, 6.698, 11.81], [1.177, 5.092, 6.392], [6.14, 9.698, 7.728], [0.122, 8.522, 5.547], [0.961, 1.634, 12.332], [4.744, 5.787, 8.39], [5.435, 4.437, 5.774], [9.903, 0.354, 8.645], [5.236, 5.769, 11.515], [5.652, 0.36, 5.449], [0.051, 3.935, 6.17], [5.382, 4.168, 12.001], [9.838, 3.474, 7.565], [4.999, 2.884, 9.839], [8.956, 8.503, 7.583], [1.426, 0.195, 10.184], [1.26, 0.119, 11.794], [6.21, 2.306, 8.945], [4.578, 7.365, 7.964], [5.369, 8.294, 5.696], [9.338, 4.465, 5.216], [6.512, 8.503, 11.831], [8.583, 6.984, 5.305], [2.973, 9.179, 6.437], [0.548, 2.576, 9.955], [1.333, 9.26, 6.394], [5.412, 1.902, 7.611], [2.861, 3.193, 11.369], [9.041, 8.372, 5.962], [5.49, 3.657, 17.086], [1.845, 1.586, 6.293], [7.554, 9.273, 12.771], [5.596, 4.886, 7.337], [4.473, 2.956, 11.352], [6.058, 10.007, 9.309], [3.397, 1.702, 5.883], [1.682, 7.673, 11.259], [3.217, 5.222, 8.076], [0.969, 8.95, 7.951], [6.674, 5.241, 5.076], [6.481, 7.719, 23.498], [8.652, 1.992, 14.448], [10.437, 5.98, 23.871], [2.962, 4.032, 18.529], [7.067, 9.296, 17.165], [9.169, 2.464, 20.163], [2.379, 9.476, 23.918], [5.184, 9.468, 23.868], [2.698, 4.221, 22.094], [10.478, 4.232, 21.908], [4.049, 9.522, 20.281], [3.543, 8.431, 17.863], [2.38, 5.971, 23.912], [7.953, 0.722, 22.107], [6.479, 0.719, 23.494], [7.625, 9.473, 23.924], [1.743, 3.463, 20.014], [10.484, 0.723, 21.911], [8.627, 9.459, 15.686], [10.43, 2.484, 23.862], [2.703, 0.721, 22.103], [6.026, 2.534, 19.401], [5.234, 7.713, 21.909], [7.956, 7.726, 22.113], [10.256, 9.093, 16.758], [6.447, 0.067, 18.632], [2.273, 6.073, 16.479], [5.227, 4.218, 21.902], [2.373, 2.475, 23.913], [3.18, 3.524, 15.508], [4.878, 0.832, 19.705], [8.984, 9.519, 20.332], [2.018, 0.54, 17.619], [10.486, 7.737, 21.918], [10.248, 7.235, 15.757], [7.95, 4.227, 22.101], [3.818, 5.97, 22.385], [7.621, 2.473, 23.913], [9.068, 5.976, 22.397], [1.23, 4.225, 23.491], [1.788, 4.265, 16.904], [5.233, 0.715, 21.906], [0.734, 9.742, 18.572], [5.183, 5.964, 23.863], [4.46, 7.683, 19.467], [6.508, 0.436, 15.987], [8.246, 7.74, 19.809], [8.83, 4.215, 19.165], [5.178, 2.471, 23.86], [7.946, 5.416, 15.112], [8.356, 3.199, 17.4], [1.236, 7.726, 23.501], [1.23, 0.725, 23.496], [3.923, 5.9, 20.318], [3.819, 9.472, 22.39], [7.626, 5.969, 23.922], [9.063, 2.476, 22.388], [6.902, 4.992, 19.041], [10.435, 9.484, 23.882], [3.814, 2.472, 22.383], [3.874, 0.943, 18.01], [3.686, 2.598, 20.337], [9.272, 0.618, 17.679], [3.858, 7.254, 16.296], [8.87, 5.793, 17.552], [6.476, 4.22, 23.49], [10.006, 0.605, 19.596], [9.072, 9.476, 22.402], [2.704, 7.724, 22.106], [4.947, 4.308, 19.346], [1.294, 1.635, 19.438], [9.059, 5.986, 20.266], [10.468, 4.39, 15.759], [4.763, 6.055, 18.004], [5.027, 9.177, 12.238], [1.22, 2.208, 16.767], [6.724, 1.903, 17.498], [5.859, 3.052, 14.43], [3.011, 7.858, 12.776], [9.751, 2.146, 16.229], [3.85, 6.17, 12.124], [4.817, 3.92, 15.483], [6.417, 7.961, 19.163], [0.203, 9.474, 12.282], [6.079, 7.795, 16.381], [1.252, 10.097, 16.028], [3.362, 8.169, 14.681], [7.682, 3.756, 13.779], [2.804, 10.186, 12.206], [0.414, 4.27, 18.697], [7.687, 0.118, 14.267], [9.447, 5.762, 15.964], [8.724, 8.345, 17.993], [6.624, 5.841, 17.051]]}, "structure_after_r2SCAN": {"cell_angstrom": [10.5, 10.5, 29.0], "elements": "O Si O O O O O O Si Si O O O Si O O O Si O O Si O O O Si Si O Si Si Si Si O O O O O O Si Si O Si O Si O O O O O Si Si O O O Si O O O Si O O Si O Si O O Si Si O O O O O Hf O O O Hf O O O O O O O O O Hf O Hf O O O O O O O Hf O O O O O Hf O Hf O O O Hf O Hf Hf Hf O O O Hf O Hf Hf O O O Hf Hf O Hf O Hf O O Hf O O O Hf O Hf Hf Hf O Hf O O O O O O In O In In O V O O O O O In O O In V O In", "tags": "1100001100011111010100011011000110001000100101011100010010010101011010002121112222112222121221221112211112122222121211112112212221221111121221111111111111111111111111", "positions_angstrom": [[0.436, 4.314, 11.804], [0.728, 1.203, 9.106], [7.84, 9.416, 5.544], [8.157, 5.403, 7.333], [1.144, 0.239, 5.79], [3.814, 4.537, 5.531], [6.648, 8.774, 10.166], [6.776, 0.902, 9.587], [5.002, 1.686, 6.066], [2.759, 5.348, 6.494], [5.724, 2.92, 5.32], [4.67, 1.427, 11.973], [4.491, 10.215, 9.93], [4.253, 10.419, 11.532], [8.325, 4.401, 12.062], [6.325, 6.805, 11.963], [7.448, 3.324, 8.841], [9.562, 5.115, 11.332], [1.737, 1.59, 7.912], [5.048, 5.053, 15.153], [8.158, 5.497, 5.705], [0.932, 2.723, 5.592], [3.029, 6.828, 5.912], [9.301, 4.998, 9.714], [0.064, 8.033, 11.37], [9.995, 9.21, 8.596], [9.829, 8.52, 10.016], [1.204, 2.964, 11.371], [6.322, 9.556, 6.11], [4.019, 7.942, 6.528], [8.679, 4.283, 8.383], [5.323, 5.664, 9.86], [9.726, 6.687, 11.803], [1.177, 5.092, 6.392], [6.14, 9.698, 7.728], [0.122, 8.522, 5.547], [0.966, 1.623, 12.331], [4.744, 5.787, 8.39], [5.435, 4.437, 5.774], [9.903, 0.354, 8.645], [5.186, 5.712, 11.489], [5.652, 0.36, 5.449], [0.051, 3.935, 6.17], [5.306, 4.126, 12.017], [9.838, 3.474, 7.565], [4.998, 2.876, 9.832], [8.956, 8.503, 7.583], [1.43, 0.2, 10.187], [1.246, 0.104, 11.796], [6.212, 2.296, 8.947], [4.578, 7.365, 7.964], [5.369, 8.294, 5.696], [9.338, 4.465, 5.216], [6.484, 8.41, 11.752], [8.583, 6.984, 5.305], [2.973, 9.179, 6.437], [0.502, 2.562, 9.954], [1.333, 9.26, 6.394], [5.412, 1.902, 7.611], [2.818, 3.187, 11.307], [9.041, 8.372, 5.962], [5.504, 3.097, 16.917], [1.845, 1.586, 6.293], [7.644, 9.108, 12.588], [5.596, 4.886, 7.337], [4.42, 2.922, 11.324], [6.014, 9.985, 9.301], [3.397, 1.702, 5.883], [1.602, 7.655, 11.26], [3.217, 5.222, 8.076], [0.969, 8.95, 7.951], [6.674, 5.241, 5.076], [6.538, 7.118, 23.307], [8.726, 1.659, 14.293], [10.494, 5.38, 23.68], [3.016, 3.484, 18.341], [7.087, 8.794, 16.959], [9.218, 1.876, 19.975], [2.436, 8.876, 23.728], [5.241, 8.867, 23.677], [2.755, 3.62, 21.904], [10.535, 3.631, 21.717], [4.114, 8.938, 20.102], [3.583, 7.852, 17.739], [2.437, 5.37, 23.721], [8.01, 0.121, 21.916], [6.536, 0.119, 23.304], [7.682, 8.872, 23.733], [1.805, 2.9, 19.826], [10.541, 0.122, 21.72], [8.623, 9.022, 15.471], [10.487, 1.883, 23.671], [2.76, 0.121, 21.912], [6.076, 1.966, 19.256], [5.291, 7.112, 21.718], [8.013, 7.125, 21.922], [10.264, 8.646, 16.53], [6.496, -0.492, 18.468], [2.331, 5.551, 16.274], [5.284, 3.617, 21.711], [2.43, 1.875, 23.722], [3.236, 3.005, 15.289], [4.92, 0.241, 19.526], [9.056, 8.928, 20.134], [2.062, 0.018, 17.403], [10.543, 7.137, 21.728], [10.288, 6.769, 15.583], [8.007, 3.627, 21.91], [3.875, 5.37, 22.194], [7.678, 1.872, 23.722], [9.125, 5.375, 22.206], [1.287, 3.624, 23.3], [1.869, 3.742, 16.71], [5.29, 0.114, 21.716], [0.773, 9.212, 18.341], [5.24, 5.363, 23.672], [4.528, 7.091, 19.321], [6.52, -0.008, 15.847], [8.341, 7.159, 19.571], [8.897, 3.658, 19.029], [5.236, 1.87, 23.669], [7.968, 4.976, 15.109], [8.399, 2.728, 17.246], [1.293, 7.125, 23.31], [1.287, 0.124, 23.305], [3.962, 5.298, 20.14], [3.876, 8.871, 22.199], [7.683, 5.368, 23.731], [9.12, 1.876, 22.197], [6.959, 4.431, 18.849], [10.492, 8.883, 23.691], [3.871, 1.871, 22.192], [3.918, 0.373, 17.831], [3.726, 2.006, 20.14], [9.334, 0.142, 17.487], [3.912, 6.741, 16.146], [9.026, 5.333, 17.49], [6.533, 3.62, 23.299], [10.064, 0.035, 19.419], [9.129, 8.876, 22.211], [2.761, 7.123, 21.915], [4.999, 3.733, 19.164], [1.339, 1.084, 19.226], [9.123, 5.405, 20.104], [10.528, 3.922, 15.62], [4.815, 5.504, 17.845], [5.055, 9.164, 12.228], [1.296, 1.702, 16.561], [6.801, 1.395, 17.376], [5.947, 2.556, 14.236], [2.94, 7.792, 12.758], [9.813, 1.719, 16.084], [3.767, 6.149, 11.982], [4.877, 3.382, 15.305], [6.492, 7.364, 19.009], [0.158, 9.483, 12.272], [6.102, 7.281, 16.214], [1.27, 9.62, 15.793], [3.44, 7.857, 14.65], [7.719, 3.422, 13.661], [2.777, 10.111, 12.205], [0.472, 3.695, 18.516], [7.711, -0.165, 14.155], [9.525, 5.3, 15.884], [8.746, 7.874, 17.764], [6.674, 5.336, 16.912]]}, "run_times": ["melt and quench of 2 cells with the learned potential PET-MAD, 64 runs (166 atoms): 2,128 to 5,548 s each on 4 vCPUs (AMD EPYC, Intel Xeon).", "r²SCAN relaxation, 127 runs (166 atoms): 118 to 1,987 s each on 16 vCPUs (AMD EPYC, Intel Xeon).", "HSE06 single point, 4 runs (166 atoms): 522 to 996 s each on 16 vCPUs (AMD EPYC, Intel Xeon)."]}